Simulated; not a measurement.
{"molecule": "ReMe3", "what": "How trimethylrhenium ionises, takes up an electron and breaks into ions, in the gas", "formula": "C3H9Re", "ligands": {"Me": "methyl"}, "about": "Each species is calculated as one molecule in vacuum, in its lowest form found. Molecules are chosen to fill series, and some have never been made.", "series": ["The ions of MMe3, in the gas", "The ions of ReX3, in the gas", "The ions of ReMeₙ, in the gas", "Ions by the loss of Me from MMe3, in the gas", "Ions by the loss of X from ReX3, in the gas", "Ions by the loss of Me from ReMeₙ, in the gas"], "method": {"program": "PySCF 2.15.1, with density fitting. Our own code converges most of its orbitals, by direct minimisation, moves the atoms, and does some of its sums in a faster order.", "structures": "Relaxed in ωB97X-D3(BJ) and def2-TZVP (def2-SVP on C and H past 12 atoms), with core potentials beyond Kr, and with diffuse s and p functions for an anion. Differences of its forces gave the harmonic vibrations. Hirshfeld's charges and spins rest on spherical, spin-restricted Hartree–Fock atoms in their ground configurations, with fractional fillings.", "search": "A neutral's shapes, conformers and spins were searched with the learned potential OrbMol-v2, and then with DFT. Each ion was relaxed in its likely spins, first in def2-SVP, from the neutral's structure, from forms that the potential proposed and, with up to 8 atoms, from stretched and bent ones. It's the lowest form that any start reached, even if its bonds changed. Other isomers weren't searched for, and may lie lower.", "energies": "Differences of single points on those structures, with all electrons and scalar relativity (X2C), in x2c-TZVPPall with diffuse s, p and d functions (on H, x2c-TZVPall with a diffuse s). Each electronic state is the lowest found in ωB97X-D3(BJ), and the other methods start from it. Open shells are unrestricted, and so is a singlet where that was found to lower it. The main method is ωB97M-V, whose VV10 term is added after convergence, and B2GP-PLYP is a double hybrid. Each species has the spin that is lowest in ωB97M-V, unless all three other functionals put another lower. PBE0, and r²SCAN more so, tend to spread a hole or an extra electron too widely, which makes such ions too stable. An anion counts only if it holds its electron, in ωB97M-V and at its own structure, since the energy of one that doesn't depends on the basis.", "CCSD(T)": "On BHandHLYP's determinant of the same state, in x2c-QZVPPall with diffuse s to f functions (on H, x2c-TZVPPall with diffuse s and p). The empty orbitals are cut to the natural ones with fillings over about 10⁻⁴, and MP2 adds the rest. The valence is correlated, with the outer core of groups 1 to 12 and the filled d shell of groups 13 and 14. It isn't extrapolated to a complete basis.", "shared_terms": "Every method's value includes the same spin–orbit shift, from two-component X2C with Boettger's screening, in a split-valence basis, with 30% exact and 70% non-collinear Slater exchange, whose spin part is scaled where a transition metal's spin would otherwise change. In tests that scaling itself lowered a state by up to 0.14 eV (2% of an ionisation energy), and which states had it isn't recorded. The shift can also miss much of a degenerate level's lowering, which matters most in small radicals of heavy metals. Adiabatic values and thresholds are for 0 K, with the same unscaled zero-point energies. Vertical ones have none. An affinity is positive where the anion lies below the neutral.", "neutrals_whose_search_was_refined_in_PBE0-D3(BJ)_in_dft": ["CH3"]}, "checks_against_measurements": ["On 24 measured vertical ionisation energies of transition metals' compounds (d⁰ and d¹⁰ halides and oxides, metallocenes and two carbonyls), ωB97M-V is off by a mean of 0.22 eV (2.3%), which passes the limit of 5% that was set beforehand, as do its trends. Its mean signed error is -0.7%, and its largest is 0.64 eV. Its differences between related molecules are 32% off, and 27 of the 30 that are clearly not zero have the right sign. The other methods' mean errors are PBE0-D3(BJ) 3.5% on 24, r²SCAN-D4 4.2% on 24, B2GP-PLYP-D3(BJ) 4.2% on 24, CCSD(T) 1.6% on 16.", "On 23 measured adiabatic ionisation energies of transition metals' compounds (small oxides, carbonyls, Cp compounds and three monofluorides), ωB97M-V is off by a mean of 0.22 eV (2.9%), which passes the limit of 5% that was set beforehand, as do its trends. It had no case like this one, so this counts as unchecked.", "On 36 measured adiabatic electron affinities of transition metals' compounds (mostly oxides and carbonyls, with only two halides), ωB97M-V is off by a mean of 0.20 eV (9.8%), which passes the limit of 12% that was set beforehand, as do its trends. It had no case like this one, so this counts as unchecked.", "On 14 measured vertical detachment energies (two thirds of them of metal halides' closed-shell anions), ωB97M-V is off by a mean of 0.13 eV (2.7%), but that is too few to judge. It gave no value for 1 more. Its mean signed error is -2.0%, and its largest is 0.22 eV. Its differences between related molecules are 17% off, and 5 of the 5 that are clearly not zero have the right sign. The other methods' mean errors are PBE0-D3(BJ) 11.1% on 14, r²SCAN-D4 15.0% on 14, B2GP-PLYP-D3(BJ) 5.4% on 14, CCSD(T) 1.2% on 14.", "On 16 measured thresholds of dissociative ionisation (of halomethanes, three hydrides and three carbonyls), ωB97M-V is off by a mean of 0.25 eV (2.1%), which passes the limit of 3% that was set beforehand, as do its trends. It had no case like this one, so this counts as unchecked.", "Vertical affinities and the other thresholds have no check of their own."], "check_of_the_search": "120 of these molecules, of up to 25 atoms, were drawn at random and calculated again from other starts, with twice the search. Of 63 main-group ones, 59 kept their ionisation energies and adiabatic affinity within 0.05 eV (about 0.5% of an ionisation energy), and in 1 a value changed by over 0.2 eV or only one search found the ion. Of 57 with a transition metal, 54 kept their ionisation energies and adiabatic affinity within 0.05 eV (about 0.5% of an ionisation energy), and in none a value changed by over 0.2 eV or only one search found the ion.", "check_in_a_second_code": "Psi4 1.11 repeated ωB97M-V's single points for 56 small molecules drawn at random, from its own first guess and with no search for the electronic state. Of 99 adiabatic ionisation energies and affinities, 88 agree within 0.02 eV (about 0.2% of an ionisation energy, or 1% of an affinity), and 9 differ by over 0.1 eV. In 8 of those Psi4's total energies are the higher, as they would be if it stopped in a higher state. The median difference is 0.3 meV. ", "doubts": ["Some of these results are doubtful; see the notes after them."], "ionisation": {"vertical_ionisation_energy": {"eV": {"ωB97M-V": 6.59, "PBE0-D3(BJ)": 6.39, "r²SCAN-D4": 6.4, "B2GP-PLYP-D3(BJ)": 6.56, "CCSD(T)": 6.58}, "agreement": "They agree on its sign, and span 0.20 eV (3% of ωB97M-V's).", "of_which_eV": {"spin–orbit": 0.1}}, "adiabatic_ionisation_energy": {"eV": {"ωB97M-V": 6.54, "PBE0-D3(BJ)": 6.34, "r²SCAN-D4": 6.34, "B2GP-PLYP-D3(BJ)": 6.5, "CCSD(T)": 6.55}, "agreement": "They agree on its sign, and span 0.21 eV (3% of ωB97M-V's).", "of_which_eV": {"zero-point": 0.04, "spin–orbit": 0.1}}, "the_ion's_relaxation_from_the_neutral's_structure_in_ωB97M-V_eV": -0.09, "the_orbital_that_is_emptied_in_ωB97M-V": {"percent_on": {"Re 5d": 75, "Re 6s": 20}, "rms_radius_Å": 1.4, "without_that_electron_it_is_a": "quartet"}}, "attachment": {"vertical_electron_affinity": {"eV": {"ωB97M-V": 0.19, "PBE0-D3(BJ)": 0.21, "r²SCAN-D4": 0.18, "B2GP-PLYP-D3(BJ)": 0.11, "CCSD(T)": 0.41}, "agreement": "They agree on its sign, and span 0.30 eV (158% of ωB97M-V's).", "of_which_eV": {"spin–orbit": 0.03}}, "adiabatic_electron_affinity": {"eV": {"ωB97M-V": 0.6, "PBE0-D3(BJ)": 0.44, "r²SCAN-D4": 0.31, "B2GP-PLYP-D3(BJ)": 0.51, "CCSD(T)": 0.72}, "agreement": "They agree on its sign, and span 0.41 eV (68% of ωB97M-V's).", "of_which_eV": {"zero-point": 0.04, "spin–orbit": -0.11}}, "anion's_vertical_detachment_energy": {"eV": {"ωB97M-V": 1.14, "PBE0-D3(BJ)": 0.93, "r²SCAN-D4": 0.97, "B2GP-PLYP-D3(BJ)": 1.16, "CCSD(T)": 1.17}, "agreement": "They agree on its sign, and span 0.24 eV (21% of ωB97M-V's).", "of_which_eV": {"spin–orbit": 0.0}}, "the_ion's_relaxation_from_the_neutral's_structure_in_ωB97M-V_eV": -0.51, "the_extra_electron's_orbital_in_the_relaxed_anion_in_ωB97M-V": {"percent_on": {"Re 5d": 58, "Re 6s": 31, "beyond the free atoms' filled and partly filled shells": 4}, "rms_radius_Å": 1.9, "without_that_electron_it_is_a": "quintet"}}, "breaking": {"a_threshold_is": "The least energy that an electron has to bring, for two parts at rest in their lowest forms. An ion can appear later than that, since no barrier or rate of breaking is calculated, and attachment happens only at the molecule's resonances, which aren't calculated either. A negative threshold means that the step gives out energy. To break a bond into neutrals or an ion pair, an electron usually has to excite the molecule first, which can take several eV more than the energy given. Only the breaks that are listed were calculated, and another, such as one within a ligand or the loss of H2 or HX, may need less.", "breaks": [{"parts": [{"species": "ReMe2", "name": "dimethylrhenium", "spins": {"ReMe2": "quartet"}, "notes": ["Its ions weren't calculated here."]}, {"species": "CH3", "name": "methyl radical", "spins": {"CH3": "doublet", "CH3⁺": "singlet", "CH3⁻": "singlet"}, "in_ωB97M-V_eV": {"adiabatic ionisation energy": 9.74, "adiabatic electron affinity": 0.05}}], "thresholds": [{"bond dissociation energy at 0 K": "ReMe3 → ReMe2 + CH3", "eV": {"ωB97M-V": 2.53, "PBE0-D3(BJ)": 2.68, "r²SCAN-D4": 2.79, "B2GP-PLYP-D3(BJ)": 2.62, "CCSD(T)": 2.54}, "agreement": "They agree on its sign, and span 0.26 eV (10% of ωB97M-V's).", "of_which_eV": {"zero-point": -0.14, "spin–orbit": 0.01}}, {"dissociative ionisation": "e⁻ + ReMe3 → ReMe2 + CH3⁺ + 2 e⁻", "eV": {"ωB97M-V": 12.27, "PBE0-D3(BJ)": 12.67, "r²SCAN-D4": 12.94, "B2GP-PLYP-D3(BJ)": 12.4, "CCSD(T)": 12.35}, "agreement": "They agree on its sign, and span 0.67 eV (5% of ωB97M-V's).", "of_which_eV": {"zero-point": -0.1, "spin–orbit": 0.01}, "dissociation_energy_of_ReMe3⁺_into_these_in_ωB97M-V_eV": 5.73}, {"dissociative attachment": "e⁻ + ReMe3 → ReMe2 + CH3⁻", "eV": {"ωB97M-V": 2.48, "PBE0-D3(BJ)": 2.75, "r²SCAN-D4": 2.92, "B2GP-PLYP-D3(BJ)": 2.67, "CCSD(T)": 2.49}, "agreement": "They agree on its sign, and span 0.44 eV (18% of ωB97M-V's).", "of_which_eV": {"zero-point": -0.17, "spin–orbit": 0.01}, "dissociation_energy_of_ReMe3⁻_into_these_in_ωB97M-V_eV": 3.08}]}], "notes": ["Some or all of the channels that give an ion of ReMe2 are missing here, and they may need much less than those given."]}, "structures": [{"species": "ReMe3", "spin": "triplet", "⟨S²⟩_in_ωB97M-V": 2.02, "spins_relaxed": ["singlet", "triplet", "quintet"], "electronic_energies_of_other_low_spins_over_this_one_eV": {"singlet": {"ωB97M-V": 0.37, "PBE0-D3(BJ)": 0.37, "r²SCAN-D4": 0.38, "B2GP-PLYP-D3(BJ)": 0.4, "note": "This is a mixture of spins (⟨S²⟩ is 1.00 in ωB97M-V), so the pure singlet's gap may differ much. It's probably about twice as large."}, "quintet": {"ωB97M-V": 0.4, "PBE0-D3(BJ)": 0.34, "r²SCAN-D4": 0.52, "B2GP-PLYP-D3(BJ)": 0.51}}, "starts_relaxed": {"by the learned potential": 54, "by DFT": 3}, "in_ωB97X-D3(BJ)": {"parts": [{"part": "Re", "count": 1, "Hirshfeld_charge_e": 0.27, "Hirshfeld_spin": 1.8}, {"part": "Me", "count": 3, "distances_Å": {"Re–C": 2.038}, "Hirshfeld_charge_e": -0.08, "Hirshfeld_spin": 0.07}], "angles_degrees": {"C–Re–C": [113, 117, 120]}, "zero_point_energy_eV": 2.835, "atoms_Å": "Re 0.000 0.000 0.000; C -1.661 -0.783 0.884; H -1.476 -1.080 1.931; H -2.019 -1.659 0.312; H -2.455 -0.010 0.851; C 0.519 1.827 0.744; H -0.334 2.498 0.504; H 1.407 2.217 0.211; H 0.715 1.845 1.829; C 1.440 -1.323 -0.588; H 1.893 -1.963 0.184; H 0.963 -1.959 -1.367; H 2.239 -0.742 -1.089"}}, {"species": "ReMe3⁺", "spin": "quartet", "⟨S²⟩_in_ωB97M-V": 3.77, "spins_relaxed": ["doublet", "quartet"], "starts_relaxed": {"by the learned potential": 20, "by DFT": 3}, "in_ωB97X-D3(BJ)": {"parts": [{"part": "Re", "count": 1, "Hirshfeld_charge_e": 0.74, "Hirshfeld_spin": 2.74}, {"part": "Me", "count": 3, "distances_Å": {"Re–C": 2.019}, "Hirshfeld_charge_e": 0.08, "Hirshfeld_spin": 0.09}], "angles_degrees": {"C–Re–C": [111]}, "zero_point_energy_eV": 2.873, "atoms_Å": "Re 0.000 0.000 0.000; C 0.768 1.785 -0.547; H 1.625 2.016 0.114; H 0.017 2.591 -0.474; H 1.127 1.706 -1.591; C -0.591 0.023 1.930; H 0.284 0.273 2.561; H -1.394 0.760 2.102; H -0.952 -0.988 2.198; C -1.514 -0.547 -1.218; H -2.353 0.169 -1.171; H -1.867 -1.551 -0.913; H -1.128 -0.599 -2.254"}}, {"species": "ReMe3⁻", "spin": "quartet", "⟨S²⟩_in_ωB97M-V": 3.79, "spins_relaxed": ["doublet", "quartet", "sextet"], "electronic_energies_of_other_low_spins_over_this_one_eV": {"doublet": {"ωB97M-V": 0.4, "PBE0-D3(BJ)": 0.29, "r²SCAN-D4": 0.19, "B2GP-PLYP-D3(BJ)": 0.22}}, "starts_relaxed": {"by the learned potential": 48, "by DFT": 7}, "in_ωB97X-D3(BJ)": {"parts": [{"part": "Re", "count": 1, "Hirshfeld_charge_e": 0.03, "Hirshfeld_spin": 2.74}, {"part": "Me", "count": 1, "distances_Å": {"Re–C": 2.119}, "Hirshfeld_charge_e": -0.31, "Hirshfeld_spin": 0.08}, {"part": "Me", "count": 1, "distances_Å": {"Re–C": 2.143}, "Hirshfeld_charge_e": -0.33, "Hirshfeld_spin": 0.09}, {"part": "Me", "count": 1, "distances_Å": {"Re–C": 2.186}, "Hirshfeld_charge_e": -0.39, "Hirshfeld_spin": 0.09}], "angles_degrees": {"C–Re–C": [83, 136, 141]}, "zero_point_energy_eV": 2.79, "atoms_Å": "Re 0.000 0.000 0.000; C -1.922 -0.140 0.881; H -1.879 0.087 1.967; H -2.357 -1.153 0.769; H -2.626 0.580 0.414; C -0.119 2.020 0.706; H -0.987 2.550 0.260; H 0.787 2.609 0.458; H -0.239 2.052 1.809; C 1.343 -1.348 -1.077; H 1.697 -2.219 -0.491; H 0.954 -1.715 -2.047; H 2.242 -0.733 -1.306"}}], "notes_on_the_results": {"doubts": ["In the reference determinant of B2GP-PLYP-D3(BJ), ReMe3⁻ at the neutral's structure is a mixture of spins (⟨S²⟩ is 1.30, against 0.75 for a pure doublet), which makes B2GP-PLYP-D3(BJ) less sure."]}, "run_times": ["search over shapes, conformers and spins, with the learned potential OrbMol-v2, 2 runs (9 to 13 atoms): 31 to 57 s each on 4 vCPUs (AMD EPYC).", "ωB97X-D3(BJ) relaxations of a neutral species, with its vibrations, and its single points in four functionals and with spin–orbit coupling, and its ions at that structure, its Hartree–Fock orbitals and its dipole in small fields, in PySCF (13 atoms): 939 s on 8 vCPUs (AMD EPYC).", "CCSD(T) in a quadruple-zeta basis, in PySCF, 6 runs (13 atoms): 667 to 1,557 s each on 16 vCPUs (AMD EPYC, Intel Xeon).", "search over the ions' shapes, conformers and spins, with the learned potential OrbMol-v2, 2 runs (4 to 13 atoms): 24 to 59 s each on 4 vCPUs (AMD EPYC).", "ωB97X-D3(BJ) relaxations of a cation, with its vibrations, and its single points in four functionals and with spin–orbit coupling, in PySCF (13 atoms): 235 s on 8 vCPUs (AMD EPYC).", "ωB97X-D3(BJ) relaxations of an anion, with its vibrations, and its single points in four functionals and with spin–orbit coupling, in PySCF (13 atoms): 734 s on 8 vCPUs (AMD EPYC).", "ωB97X-D3(BJ) relaxations of a neutral species, with its vibrations, and its single points in four functionals and with spin–orbit coupling, in PySCF (9 atoms): 685 s on 4 vCPUs (AMD EPYC).", "CCSD(T) in a quadruple-zeta basis, in PySCF (9 atoms): 474 s on 8 vCPUs (AMD EPYC).", "ωB97X-D3(BJ) relaxations of a neutral species, with its vibrations, and its single points in four functionals and with spin–orbit coupling, and its ions at that structure, its Hartree–Fock orbitals and its dipole in small fields, in PySCF (4 atoms): 35 s on 4 vCPUs (AMD EPYC).", "CCSD(T) in a quadruple-zeta basis, in PySCF, 3 runs (4 atoms): 9 to 14 s each on 4 vCPUs (AMD EPYC).", "ωB97X-D3(BJ) relaxations of a cation, with its vibrations, and its single points in four functionals and with spin–orbit coupling, in PySCF (4 atoms): 17 s on 4 vCPUs (AMD EPYC).", "ωB97X-D3(BJ) relaxations of an anion, with its vibrations, and its single points in four functionals and with spin–orbit coupling, in PySCF (4 atoms): 29 s on 4 vCPUs (AMD EPYC)."]}